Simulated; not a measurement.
{"formula": "La3Co4Al2", "space_group": "C2/m", "property": "magnetic ordering temperature, exchange couplings and magnons", "method": {"name": "r²SCAN linear response, with a classical Monte Carlo", "program": "The DFT code and UppASD 6.0.2"}, "notes": ["These values belong to the calculated collinear order, which may well not be the real one, and another order would have others.", "The spins are turned slightly, with all the electrons free to relax, and the energy is mapped on E = −Σ J e·e over pairs of unit vectors, so a positive J favours parallel spins.", "The Curie–Weiss temperature is much rougher than an ordering temperature, and can have the wrong sign where couplings compete.", "A coupling's neighbours are the number of such pairs that an atom of its first site has, on average.", "An element's sites are numbered as they come in the structure.", "The remaining notes are on the crystal's structure and ground state.", "r²SCAN puts the magnetic metals Cr, Fe and Co too low in energy beside many of their compounds, so one that has been made can seem unstable, most of all where that element is among its competing phases.", "r²SCAN can give a metal moments that are too large, or that the real one lacks, and can choose the wrong order."], "caution": "Some of these results are doubtful; see the notes after them.", "structure": {"cell": {"a": 10.771, "b": 4.281, "c": 8.2, "beta": 102.43}, "sites": [["La", "2a", 0, 0, 0], ["La", "4i", 0.372, 0, 0.6185], ["Co", "4i", 0.0777, 0, 0.6331], ["Co", "4i", 0.2343, 0, 0.9204], ["Al", "4i", 0.3302, 0, 0.2178]], "relaxed_in": "r²SCAN", "starting_structure": "a calculated one from the Open Quantum Materials Database"}, "values": {"curie_temperature_K": 495, "mean_field_temperature_K": 1140, "curie_weiss_temperature_K": 1130, "model_keeps_the_order": true, "magnon_bandwidth_meV": 825, "spin_wave_stiffness_meV_Å2": 441, "exchange_stiffness_pJ_per_m": 5.2, "mean_spins_with_what_they_induce_μB": {"Co1": 1.16, "Co2": 1.55}, "chief_couplings": [{"pair": "Co1–Co1", "distance_Å": 2.45, "neighbours": 1, "J_meV": 128.8}, {"pair": "Co1–Co1", "distance_Å": 4.28, "neighbours": 2, "J_meV": -7.6}, {"pair": "Co2–Co2", "distance_Å": 2.49, "neighbours": 2, "J_meV": 117.7}, {"pair": "Co1–Co2", "distance_Å": 2.58, "neighbours": 1, "J_meV": 75.7}, {"pair": "Co1–Co2", "distance_Å": 4.35, "neighbours": 2, "J_meV": -4.2}, {"pair": "Co1–Co2", "distance_Å": 5.0, "neighbours": 2, "J_meV": 11.2}, {"pair": "Co1–Co2", "distance_Å": 5.03, "neighbours": 1, "J_meV": 9.8}, {"pair": "Co1–Co2", "distance_Å": 7.28, "neighbours": 2, "J_meV": 1.8}]}, "ground_state": {"method": "r²SCAN", "program": "dft", "energy_above_hull_meV_per_atom": 100, "magnetic_order": "ferromagnetic", "kind_of_order_is_decided_in_this_method": false}, "notes_on_the_results": {"notes": ["In this calculation it is a metal. The moment on La2 (0.13 μB) counts as induced, and not as a spin. Induced moments are by Hirshfeld's partitioning.", "All of one atom's couplings add up to: Co1 +223, Co2 +338 meV. The model fades them out between 12 and 24 Å, and each sum is of the faded ones, though the chief couplings are given whole.", "In the model this order is stable against every small turn, so no spiral, canting or other order lies lower.", "Pairs with the small moments of Co1 carry 64% of the couplings. Such moments change their size as they turn, which the model leaves out, so the temperatures are rough.", "The magnons are from linear spin-wave theory without anisotropy. Their stiffness is the geometric mean of three principal values that run from 130 to 890 meV Å². The higher magnons would be broadened by the electrons' spin flips.", "The response is on a k-mesh of 480 points, with a smearing of 0.1 eV.", "A metal's distant couplings converge slowly. In our test on 142 metals of up to 16 atoms, by the force theorem, a k-mesh 1.5 times as fine, with the couplings faded out by 36 Å, changed the mean-field temperature by a median 1%. It changed those stiffnesses and magnon speeds that we would give as values by a median 3%, and one in ten by over 14%, and it reversed the order's stability against small turns in 9 of the metals.", "The remaining notes are on the crystal's structure and ground state.", "The magnetic order is undecided, since the lowest states are too close to rank with confidence."]}, "run_times": {"this_property": ["r²SCAN single point (9 atoms, 100 k-points, spin-polarised, light settings): 20 s on 4 vCPUs (Intel Xeon).", "r²SCAN single point with exchange couplings (9 atoms, 480 k-points, spin-polarised): 17 min on 16 vCPUs (Intel Xeon).", "UppASD, classical Heisenberg Monte Carlo temperature scan with the model's ground state and spin waves (4 spins and 2,485 couplings per cell, supercells of some thousands of spins): 3.7 min on 4 vCPUs (AMD EPYC).", "Together these used 4.8 vCPU-hours."]}}